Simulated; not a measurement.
{"formula": "Fe", "space_group": "R-3m", "property": "Bader charges", "method": {"name": "r²SCAN, with Bader's analysis of the density", "program": "our DFT code", "known_error": "In our tests on over 100 crystals, our DFT code's and VASP's mean charges of an element differed by 0.01 e in the median, and by about 0.3 e at most, in perchlorates, where our DFT code's match a calculation with all the electrons."}, "notes": ["A Bader charge is not an oxidation state: in a salt it's usually smaller, and in an alloy it also counts how the atoms share the space.", "Our own script averages the atoms' charges, and gives any maximum of the density on a bond between two like atoms of a non-metal or metalloid to those atoms.", "Electrons between the atoms, as in an electride, count as an atom's unless the density has a maximum there.", "The remaining notes are on the crystal's structure and ground state.", "r²SCAN can give a metal moments that are too large, or that the real one lacks, and can choose the wrong order."], "caution": "The crystal's structure or ground state is in some doubt; see the notes after the results.", "values": {"mean_charges_e": {"Fe": 0.0}, "mean_basin_volumes_Å3": {"Fe": 12.2}}, "structure": {"cell": {"a": 2.544, "c": 19.52}, "sites": [["Fe", "3a", 0, 0, 0], ["Fe", "6c", 0, 0, 0.2222]], "relaxed_in": "r²SCAN", "starting_structure": "a calculated one from the Alexandria database"}, "ground_state": {"method": "r²SCAN", "program": "our DFT code", "energy_above_hull_meV_per_atom": 145, "magnetic_order": "ferromagnetic"}, "notes_on_the_results": {"notes": ["The remaining notes are on the crystal's structure and ground state.", "Another structure of this formula, a measured one (COD 9006587) in space group Im-3m, lies 145 meV per atom below the crystal."]}, "run_times": {"this_property": ["Our DFT code, r²SCAN single point with Bader charges (3 atoms, 6,272 k-points, spin-polarised): 52 s on 4 vCPUs (AMD EPYC)."]}}